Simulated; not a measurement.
{"formula": "Mg2Mn3O8", "space_group": "R3m", "property": "refractive index and optical absorption", "method": {"name": "r²SCAN+U by independent particles, moved to HSE06's gap, without excitons, local fields, phonons or spin–orbit coupling", "program": "dft", "known_error": "We have no test on magnets, and in our tests on 54 other crystals with direct gaps over 1.2 eV, it missed the refractive index measured below the gap by 3% on average."}, "notes": ["In a magnet one shift for all transitions is crude, and those within an ion's own shell, which colour many such crystals, are missing.", "The onsets share the error of HSE06's gap. In our tests on 44 magnetic insulators of 3d metals, HSE06 missed the measured gap, mostly an edge of absorption, by 0.7 eV on average, and was usually too wide.", "Coordinates of k are in the reciprocal axes of the conventional cell.", "The remaining notes are on the crystal's structure and ground state.", "In our tests on oxides, the gap in r²SCAN with a U missed measured ones by 0.5 eV on average, and was about as often too wide as too narrow.", "r²SCAN+U can choose the wrong magnetic order, or give one to a crystal that really has none."], "caution": "The crystal's structure or ground state is in some doubt; see the notes after the results.", "values": {"refractive_index_at_long_wavelengths": 2.2, "electronic_permittivity": 4.84, "refractive_index_at_589_nm": 2.31, "refractive_index_at_589_nm_by_polarisation": {"across c": 2.38, "along c": 2.15}, "birefringence_at_long_wavelengths": 0.194, "birefringence_at_589_nm": 0.226, "abbe_number": 15, "onset_of_direct_absorption_at_1_per_μm_eV": 3.25, "onset_above_band_gap_eV": 0.04, "onset_of_direct_absorption_at_10_per_μm_eV": 4.14, "direct_absorption_at_589_nm_per_μm": 0, "efficiency_of_an_ideal_solar_cell_0.5_μm_thick_by_direct_absorption_percent": 2.4}, "structure": {"cell": {"a": 5.761, "c": 14.565}, "sites": [["Mg", "3a", 0, 0, 0], ["Mg", "3a", 0, 0, 0.38], ["Mn", "9b", 0.1633, 0.8367, 0.8345], ["O", "3a", 0, 0, 0.2384], ["O", "3a", 0, 0, 0.7658], ["O", "9b", 0.1514, 0.8486, 0.0934], ["O", "9b", 0.1832, 0.8168, 0.5696]], "relaxed_in": "r²SCAN+U (U = 1.7 eV on Mn)", "starting_structure": "a calculated one from the Alexandria database"}, "ground_state": {"method": "r²SCAN+U", "program": "dft", "energy_above_hull_meV_per_atom": 62, "magnetic_order": "ferromagnetic", "kind_of_order_is_decided_in_this_method": false}, "notes_on_the_results": {"notes": ["Every transition is moved up by 1.24 eV, which makes the least direct gap 3.22 eV, as in HSE06. That is also its band gap, to within 0.02 eV.", "The transition across r²SCAN+U's least direct gap, at the zone-boundary point k = (0, 0.5, 1), is weak: its Kane energy 2|p|²/m is 0.16 eV, as a mean over polarisations (0.24 across c and 0.00 along c). The first transition at that point whose mean Kane energy is 1 eV or more lies 1.12 eV higher.", "Some polarisation reaches 1 per μm at 3.24 eV, and at 3.63 eV all of them do, a spread of 0.39 eV. By axis, it is first reached at 3.24 eV across c and 3.63 eV along c.", "Up to 10 eV, the mean ε₂, smoothed by 0.1 eV, has a peak of 8.8 at 5.2 eV.", "The remaining notes are on the crystal's structure and ground state.", "The crystal lies 62 meV per atom above another structure of this formula, one built by analogy with a form of Ca₂Pt₃O₈, in space group R-3m.", "The magnetic order is undecided, since the lowest states are too close to rank with confidence.", "The gap depends on the order: in r²SCAN+U and on the same k-points, another state, with opposed spins and no net moment, has a gap that is 0.24 eV wider."]}, "run_times": {"this_property": ["HSE06 single point (13 atoms, 4×4×4 k-mesh, spin-polarised): 31 s on 16 vCPUs (AMD EPYC).", "r²SCAN+U single point with independent-particle optics (13 atoms, 400 k-points, 110 bands, k·p interpolation between the k-points, spin-polarised): 65 s on 16 vCPUs (AMD EPYC).", "r²SCAN+U single point with independent-particle optics (13 atoms, 400 k-points, 1 k-point for the optics, 33 empty bands, spin-polarised): 30 s on 16 vCPUs (AMD EPYC).", "Together these used 34 vCPU-minutes."]}}